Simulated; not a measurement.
{"formula": "K3Mn2Cl7", "space_group": "I4/mmm", "property": "Bader charges", "method": {"name": "r²SCAN+U+rVV10 (U = 1.7 eV on Mn), with Bader's analysis of the density", "program": "our DFT code", "known_error": "In our tests on over 100 crystals, our DFT code's and VASP's mean charges of an element differed by 0.01 e in the median, and by about 0.3 e at most, in perchlorates, where our DFT code's match a calculation with all the electrons."}, "notes": ["A Bader charge is not an oxidation state: in a salt it's usually smaller, and in an alloy it also counts how the atoms share the space.", "Our own script averages the atoms' charges, and gives any maximum of the density on a bond between two like atoms of a non-metal or metalloid to those atoms.", "The remaining notes are on the crystal's structure and ground state.", "In our tests on five chlorides and bromides, the gap in r²SCAN with a U was up to 1.5 eV too narrow.", "r²SCAN+U+rVV10 can choose the wrong magnetic order, or give one to a crystal that really has none."], "values": {"mean_charges_e": {"K": 0.88, "Mn": 1.46, "Cl": -0.8}, "mean_basin_volumes_Å3": {"K": 22.3, "Mn": 10.8, "Cl": 31.9}}, "structure": {"cell": {"a": 4.997, "c": 25.327}, "sites": [["K", "2a", 0, 0, 0], ["K", "4e", 0, 0, 0.1807], ["Mn", "4e", 0, 0, 0.399], ["Cl", "2b", 0, 0, 0.5], ["Cl", "4e", 0, 0, 0.3014], ["Cl", "8g", 0, 0.5, 0.0964]], "relaxed_in": "r²SCAN+U+rVV10 (U = 1.7 eV on Mn)", "starting_structure": "a calculated one from the Materials Project"}, "ground_state": {"method": "r²SCAN+U+rVV10", "program": "our DFT code", "energy_above_hull_meV_per_atom": 19, "magnetic_order": "antiferromagnetic"}, "run_times": {"this_property": ["Our DFT code, r²SCAN+U+rVV10 single point with Bader charges (24 atoms, 64 k-points, spin-polarised): 39 s on 16 vCPUs (Intel Xeon)."]}}